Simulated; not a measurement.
{"formula": "La2O3", "space_group": "P-3m1", "property": "quasiparticle band gap", "method": {"name": "G₀W₀ from r²SCAN with the DFT code's correction for the incomplete basis and the self-energy's off-diagonal terms, without phonons or spin–orbit coupling, but for the values that name the coupling", "program": "The DFT code, with the basis correction and the off-diagonal terms from", "known_error": "In our tests on 3 compounds of La or Th, G₀W₀ from r²SCAN with the basis correction and the off-diagonal terms missed 3 measured band gaps by 0.4 eV on average (by 7% in the median) and by 0.6 at worst, and was always too wide. Spin–orbit coupling was included in those tests."}, "notes": ["For the gap with spin–orbit coupling, each band edge is moved as the coupling moves it in r²SCAN.", "Excitons absorb light below this gap: by some tens of meV in a covalent semiconductor, by up to several tenths of an eV in an oxide, and by 1 to 4 eV where molecular ions or separate groups, such as NO₂⁻ or VO₄³⁻, hold them."], "caution": "The crystal's structure or ground state is in some doubt; see the notes after the results.", "values": {"band_gap_eV": 5.58, "gap_type": "indirect", "valence_top_at": "L", "conduction_bottom_at": "K", "least_direct_gap_eV": 5.77, "least_direct_gap_at": "K", "numerical_error_eV": 0.26, "quasiparticle_weight_at_valence_top": 0.76, "quasiparticle_weight_at_conduction_bottom": 0.82, "gap_between_the_same_states_in_r²SCAN_eV": 4.23, "gap_between_the_same_states_with_bare_exchange_eV": 13.9, "band_gap_with_spin_orbit_eV": 5.57, "least_direct_gap_with_spin_orbit_eV": 5.76}, "measured": ["The measured band gap is 5.5 eV, at an unstated temperature, by optical measurements, taken here to be of the form with space group P-3m1 (quoted by Gillen et al., arXiv:1208.0503, 2012).", "A measured gap includes the effects of vibrations and of spin–orbit coupling, which usually narrow it, and an optical one is lower again by the exciton's binding. Where the gap is indirect, a value that isn't said to be direct or indirect may be the lowest direct gap.", "Measured: band gap 5.4 eV (single crystal, optical absorption edge).", "Measured: band gap 5.5 eV (optical edge).", "Measured on La2O3 (C-form, Ia-3): optical gap 5.6 eV (film, onset of strong absorption, UV absorption edge)."], "structure": {"cell": {"a": 3.935, "c": 6.126}, "sites": [["La", "2d", "1/3", "2/3", 0.2461], ["O", "1a", 0, 0, 0], ["O", "2d", "1/3", "2/3", 0.6461]], "relaxed_in": "r²SCAN", "starting_structure": "a calculated one from the Alexandria database"}, "ground_state": {"method": "r²SCAN", "program": "dft", "energy_above_hull_meV_per_atom": 0, "band_gap_eV": 4.23, "magnetic_order": "none"}, "notes_on_the_results": {"notes": ["On 144 k-points, with the screening and the empty bands cut off at 100 eV, G₀W₀'s gap is an unconverged 5.37 eV between the two states that form the edges with the basis correction, but before the bands mix. Extrapolating the mesh, from 48 and 144 points, changes that by 0.00 eV. The DFT code's own correction for the incomplete basis, taken from two further runs on that finer mesh, one without it and one with it and with the program's own choice of bands and screening cutoff, changes it by +0.34 eV. The self-energy's off-diagonal terms, which let the bands mix, are from one more run on that mesh, with more bands, and change the gap by −0.13 eV. The numerical error is about ±0.26 eV, mostly from the basis. The basis's share of that error isn't measured for this crystal, but is taken as 40% of the correction, and at least 0.25 eV. That of the mixing is taken as 1% of the gap.", "r²SCAN can mix the empty f levels of La with the d levels, which the off-diagonal terms can undo.", "The weights Z, the gaps between the same states and any remark on the bands' order are for the states before they mix.", "The compact f levels of La converge very slowly with the basis in GW, so where they form a band edge, the gap rests on the DFT code's correction for that basis, and may be off by a few tenths of an eV.", "Spin–orbit coupling changes r²SCAN's gap by under 0.02 eV.", "The quasiparticle equation is linearised, but for the off-diagonal terms' effect, which is the difference between its roots with and without them. The weights Z are from the runs without the basis correction.", "The DFT code gives the quasiparticle levels and their correction for the basis, and our own scripts extrapolate them in k-points and interpolate them onto a denser mesh of k-points.", "The remaining notes are on the crystal's structure and ground state.", "The crystal's relaxation moved far from the starting structure.", "The crystal's relaxation began in space group C2/m with 15 atoms in the primitive cell, and ended within 0.03 Å of the higher symmetry of space group P-3m1."]}, "run_times": {"this_property": ["G₀W₀@r²SCAN quasiparticle energies with their ground state, 2 runs (5 atoms, 207 bands, 100 eV screening cutoff): 12 s (48 k-points) and 48 s (144 k-points) on 4 vCPUs (AMD EPYC).", "r²SCAN single point with band energies (5 atoms, 144 k-points, bands at 19 k-points): 5 s on 4 vCPUs (AMD EPYC).", "G₀W₀@r²SCAN quasiparticle energies without the basis correction, with their ground state (5 atoms, 144 k-points, 207 bands, 100 eV screening cutoff): 64 s on 4 vCPUs (Intel Xeon).", "G₀W₀@r²SCAN quasiparticle energies with the basis correction, with their ground state (5 atoms, 144 k-points, 166 bands, 100 eV screening cutoff): 75 s on 4 vCPUs (Intel Xeon).", "G₀W₀@r²SCAN quasiparticle energies with the basis correction and off-diagonal terms, with their ground state (5 atoms, 144 k-points, 204 bands, 100 eV screening cutoff): 2.0 min on 4 vCPUs (Intel Xeon).", "r²SCAN+SOC single point with band energies (5 atoms, 144 k-points, with a search for the band edges over many further k-points): 6 s on 16 vCPUs (AMD EPYC).", "Together these used 23 vCPU-minutes."]}}